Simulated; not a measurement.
{"formula": "Mn3Ni12Ag", "space_group": "P4/mmm", "property": "electric field gradients and quadrupole couplings", "method": {"name": "r²SCAN", "program": "our DFT code", "known_error": "In our tests on 74 crystals, none a known magnet or with a U, 83 quadrupole couplings lay typically 10% from the measured ones, but small ones can be far off, and in four salts with nearly degenerate d orbitals Fe's Mössbauer splittings were mostly 1.6 to 3 times too large."}, "notes": ["The gradients are for atoms at rest. Vzz is the tensor's principal value of largest size. A coupling is the size of eQVzz/h, for the isotope's tabulated quadrupole moment Q (Stone, IAEA, INDC(NDS)-0833, 2021). A site's number counts its element's sites in the structure's order.", "The gradients are those of the magnetic state, whose order, uneven filling of the orbitals or slight distortion can give a site a gradient or an asymmetry that the structure's symmetry forbids. Where it makes a site's atoms differ, the largest is given. An NQR line leaves out the hyperfine field of that order, which would split it.", "The remaining notes are on the crystal's structure and ground state.", "r²SCAN can give a metal moments that are too large, or that the real one lacks, and can choose the wrong order."], "caution": "Some of these results are doubtful; see the notes after them.", "values": {"sites": {"Mn1": {"Vzz_1e21_V_per_m2": 0.01}, "Mn2": {"Vzz_1e21_V_per_m2": -0.31, "asymmetry": 0.0, "Vzz_axis": "along c", "isotope": "55Mn", "quadrupole_coupling_size_MHz": 2.45, "highest_NQR_line_MHz": 0.734}, "Ni1": {"Vzz_1e21_V_per_m2": 1.26, "asymmetry": 0.0, "isotope": "61Ni", "quadrupole_coupling_size_MHz": 4.95, "highest_NQR_line_MHz": 2.47}, "Ni2": {"Vzz_1e21_V_per_m2": 2.32, "asymmetry": 0.0, "isotope": "61Ni", "quadrupole_coupling_size_MHz": 9.08, "highest_NQR_line_MHz": 4.54}, "Ni3": {"Vzz_1e21_V_per_m2": 0.91, "asymmetry": 0.0, "isotope": "61Ni", "quadrupole_coupling_size_MHz": 3.56, "highest_NQR_line_MHz": 1.78}, "Ni4": {"Vzz_1e21_V_per_m2": 1.23, "asymmetry": 0.12, "isotope": "61Ni", "quadrupole_coupling_size_MHz": 4.82, "highest_NQR_line_MHz": 2.42}, "Ni5": {"Vzz_1e21_V_per_m2": 1.52, "asymmetry": 0.13, "isotope": "61Ni", "quadrupole_coupling_size_MHz": 5.97, "highest_NQR_line_MHz": 2.99}, "Ag": {"Vzz_1e21_V_per_m2": null}}}, "structure": {"cell": {"a": 3.571, "c": 14.316}, "sites": [["Mn", "1a", 0, 0, 0], ["Mn", "2g", 0, 0, 0.2455], ["Ni", "1c", 0.5, 0.5, 0], ["Ni", "1d", 0.5, 0.5, 0.5], ["Ni", "2h", 0.5, 0.5, 0.2464], ["Ni", "4i", 0, 0.5, 0.1229], ["Ni", "4i", 0, 0.5, 0.3684], ["Ag", "1b", 0, 0, 0.5]], "relaxed_in": "r²SCAN", "starting_structure": "a guess, made by putting other elements into a known structure and scaling its cell"}, "ground_state": {"method": "r²SCAN", "program": "our DFT code", "energy_above_hull_meV_per_atom": 72, "magnetic_order": "ferromagnetic"}, "notes_on_the_results": {"notes": ["In 10²¹ V/m², Vzz comes out as −0.31 (asymmetry 0.00) at Ag. That isn't given as a value, since it changes much with the k-points.", "At Mn1, a coarser mesh of k-points changes the gradient by 151%.", "By Löwdin's projections, Mn1's d orbitals hold 5.72 electrons, and dxy + dx²−y² − (dxz + dyz)/2 − dz² is 0.00, with z along the axis of Vzz; Mn2's d orbitals hold 5.72 electrons, and dxy + dx²−y² − (dxz + dyz)/2 − dz² is −0.02, with z along the axis of Vzz. These counts move charge from anions to cations, so they compare only between sites with like neighbours, and to about 0.03 electron. A positive imbalance makes Vzz more positive, but uneven p orbitals, which aren't counted, often outweigh it.", "The gradient at Ni1, Ni2, Ni3, Ni4 and Ni5 is less sure than the known error says. In our repeats of gradients over 0.3 × 10²¹ V/m² that passed our other checks, our DFT code's and VASP's sizes differed by over a quarter at 17 of 48 sites of Ni and 12 of 44 of Ir, against 4% of all others.", "At Ni1, Ni2, Ni3, Ni4 and Ni5, a coarser mesh of k-points may change the gradient by up to a quarter, or by 0.04 × 10²¹ V/m² where it is small.", "At Mn1 the asymmetry comes out as 0.00, with Vzz along c, and 55Mn's coupling and highest NQR line as 0.081 and 0.024 MHz. Only Vzz is given as a value, and it shows only that the gradient is near zero, since in a metal so small a one may be mostly the k-mesh's noise."]}, "run_times": {"this_property": ["Our DFT code, r²SCAN single point with electric field gradients, 2 runs (16 atoms, spin-polarised): 60 s (484 k-points) and 1.9 min (972 k-points) on 16 vCPUs (Intel Xeon).", "Our DFT code, r²SCAN single point (16 atoms, 1,352 k-points, spin-polarised): 3.8 min on 16 vCPUs (Intel Xeon).", "Together these used 1.8 vCPU-hours."]}}